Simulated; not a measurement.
{"formula": "Y8SnBi3Te4", "space_group": "R-3m", "property": "Bader charges", "method": {"name": "r²SCAN+rVV10, with Bader's analysis of the density", "program": "our DFT code", "known_error": "In our tests on over 100 crystals, our DFT code's and VASP's mean charges of an element differed by 0.01 e in the median, and by about 0.3 e at most, in perchlorates, where our DFT code's match a calculation with all the electrons."}, "notes": ["A Bader charge is not an oxidation state: in a salt it's usually smaller, and in an alloy it also counts how the atoms share the space.", "Our own script averages the atoms' charges, and gives any maximum of the density on a bond between two like atoms of a non-metal or metalloid to those atoms.", "Electrons between the atoms, as in an electride, count as an atom's unless the density has a maximum there.", "The values leave out spin–orbit coupling."], "structure": {"cell": {"a": 8.801, "c": 21.472}, "sites": [["Y", "6c", 0, 0, 0.2514], ["Y", "18h", 0.1633, 0.8367, 0.0805], ["Sn", "3a", 0, 0, 0], ["Bi", "9e", 0.5, 0, 0], ["Te", "3b", 0, 0, 0.5], ["Te", "9d", 0.5, 0, 0.5]], "relaxed_in": "r²SCAN+rVV10", "starting_structure": "a calculated one from the Alexandria database"}, "values": {"mean_charges_e": {"Y": 1.68, "Sn": -2.06, "Bi": -1.78, "Te": -1.52}, "mean_basin_volumes_Å3": {"Y": 17.3, "Sn": 42.5, "Bi": 43.4, "Te": 42.2}}, "ground_state": {"method": "r²SCAN+rVV10", "program": "our DFT code", "energy_above_hull_meV_per_atom": 7, "magnetic_order": "none"}, "run_times": {"this_property": ["Our DFT code, r²SCAN+rVV10 single point with Bader charges (16 atoms, 8×8×8 k-mesh): 28 s on 16 vCPUs (AMD EPYC)."]}}